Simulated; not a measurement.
{"step": "Co(Me-amd)* + H* → Co* + HMe-amd*", "abbreviations": {"HMe-amd": "N,N'-dimethylacetamidine, C4H10N2", "Me-amd": "N,N'-dimethylacetamidinate, C4H9N2"}, "face": "CoSi₂(110)", "about": "Part of a network of reactions for the thermal atomic layer deposition of CoSi2 on itself. The slab was cut from the crystal at rev-vdW-DF2's lattice (a = 5.349 Å), and is 7.6 Å thick, with its lowest 60% of atoms held and Co and Si outermost. In rev-vdW-DF2 its surface energy is 16% above that of the lowest face that was tried, (111), at chemical potentials midway between those of the film's equilibria with its two neighbouring solids. In rev-vdW-DF2's tests of this slab with Cl, CO and an adatom, a finer k-mesh than the energies' moved an energy of adsorption by up to 0.03 eV (1.8%), a wider cell (where the site was the same) by 0.02 eV (1.3%), and more held layers by 0.03 eV (1.8%), where the percentages are of those energies' mean size.", "method": "Plane-wave PAW DFT in our DFT code. rev-vdW-DF2 made the structures and vibrations, from starts that learned potentials proposed, and r²SCAN+rVV10, optB88-vdW and RPBE are single points on those structures. optB88-vdW is close kin to rev-vdW-DF2, so their agreement shows little, and RPBE has no dispersion, so it binds large fragments too weakly. A star marks what is adsorbed. Each fragment is alone in its cell on a clean face, where a film that grows is crowded and rough. Energies are electronic, with no zero-point energy unless they say so. The slab is Co30Si60, with its lowest 54 atoms held, in a cell of 1.21 nm² by 25 Å, with a dipole correction. Its k-mesh is 2×2 shifted for structures and 3×3 shifted for energies, which are extrapolated from a Gaussian smearing of 0.2 eV. Each energy had a search for lower electronic states. rev-vdW-DF2's also tested for a magnet, and the other methods have spin only where it found one. Wavenumbers are with the slab held still, so by the reduced mass the stretch of a bond to one of its atoms is too low, by up to about half where that atom is much the lighter. Reactants and products are each at their lowest found, and apart, from runs that aren't among those timed here. Atoms count as bonded within 1.22 times the sum of their covalent radii plus 0.1 Å, and hollows of different stacking aren't told apart.", "search": "The learned potential PET-MAD began 32 scans, and refined the lowest, which it also tried at 24 other places. Another learned potential climbed from 32 copies of the lowest tops. DFT tried 2 of the lowest paths, and a lower one may exist. Moves between sites and conformers are taken to be faster than the step. One calculator jumped between all these structures, which is the likely cause of any warning on its trajectory's energy.", "known_errors": ["Against 15 barriers of small molecules on Ru, Rh, Ir and NiAl, derived from measurements (three are those of functionals that match molecular beams, one of them RPBE), the mean absolute error was 0.41 eV (46% of the mean size) in rev-vdW-DF2, 0.50 (55%) in r²SCAN+rVV10, 0.35 (39%) in optB88-vdW and 0.16 (18%) in RPBE. On average rev-vdW-DF2 put the 7 from the gas 0.56 eV (77%) too low, the 5 splittings on the surface 0.29 eV (31%) too low and the 3 recombinations 0.28 eV (22%) too high. In rev-vdW-DF2, 29 differences between them of over 0.2 eV (0.87 on average) were 58% off, and 86% had the right sign. So rev-vdW-DF2 missed our pass mark (0.2 eV and 25%, with differences under 50% off and 85% right in sign). RPBE met it. Trends between faces are barely tested. No measured case had a halogen, a precursor or a large ligand, or was on Mo or a silicide.", "In all 26 whole reactions that were checked against tabulated enthalpies (of metal halides, carbonyls and RuO₄), all four methods put the way from the gaseous precursor to the film too far uphill, by a mean 1.6 to 1.9 eV a molecule (47% to 57% of the mean size). Their spread doesn't show this error, and how it's shared among the steps is unknown.", "A random 162 steps were searched again on PET-MAD alone, about three times as hard and from another seed. In rev-vdW-DF2 its top was over 0.1 eV lower (about 14% of a typical barrier) in 24, and that much higher in 11. Only 10 of the lower ones were converged saddles that lead to the products, and those were at most 0.5 eV lower.", "As a test of the program alone, VASP made r²SCAN+rVV10 single points on the same structures for 1099 steps of smaller fragments without spin. Its barriers differed from our DFT code's by a mean 0.004 eV (0.6% of their mean size), and by at most 0.03."], "outcome": "The top is a saddle that was converged on DFT's forces, with a negative curvature along its mode. DFT relaxations from its two sides gave the structures before and after it. Those could stop at 0.05 eV/Å, so either may be a shelf and no true minimum.", "top_above_the_reactants_eV": {"rev-vdW-DF2": 1.04, "r²SCAN+rVV10": 1.15, "optB88-vdW": 1.13, "RPBE": 1.07, "range": "0.11 eV, 10% of their mean size (0.11 eV without RPBE)"}, "reaction_energy_eV": {"rev-vdW-DF2": -0.23, "r²SCAN+rVV10": -0.13, "optB88-vdW": -0.31, "RPBE": -0.23, "range": "0.18 eV, 80% of their mean size (0.18 eV without RPBE)", "signs": "agree"}, "rates": {"about": "By transition-state theory, at kT/h over the highest in free energy of the top and the two sides, with no tunnelling, diffusion or count of equivalent paths. Where two fragments meet, a constant is per site, and is to be multiplied by both coverages. The adsorbate's atoms vibrate harmonically on a rigid slab, with imaginary modes and those under 50 cm⁻¹ raised to that, which understates the entropy of what is loosely bound.", "°C": [200, 300, 400], "forward": {"rev-vdW-DF2_zero_point_change_to_the_top_eV": -0.07, "rev-vdW-DF2_prefactor_over_the_top_at_300_°C_per_s": "7.8e+12", "log10_rate_constant_per_s": {"rev-vdW-DF2": [2.5, 4.3, 5.7], "r²SCAN+rVV10": [1.4, 3.4, 4.9], "optB88-vdW": [1.6, 3.6, 5.0], "RPBE": [2.1, 4.1, 5.4], "range": [1.1, 0.9, 0.8], "range_without_RPBE": [1.1, 0.9, 0.8]}}, "backward": {"rev-vdW-DF2_zero_point_change_to_the_top_eV": -0.2, "rev-vdW-DF2_prefactor_over_the_top_at_300_°C_per_s": "3.6e+13", "log10_rate_constant_per_s": {"rev-vdW-DF2": [2.0, 4.1, 5.5], "r²SCAN+rVV10": [1.9, 4.0, 5.5], "optB88-vdW": [0.2, 2.6, 4.3], "RPBE": [1.7, 3.8, 5.3], "range": [1.8, 1.5, 1.2], "range_without_RPBE": [1.8, 1.5, 1.2]}}}, "in_rev-vdW-DF2": {"apart": {"Co(Me-amd)*": "Co to 4 Co and 6 Si; N to 1 Si", "H*": "H to 1 Co and 1 Si", "Co*": "Co to 4 Co and 6 Si", "HMe-amd*": "N to 1 Si; C to 1 Si; N to 1 Co"}, "along_the_path": {"before": {"eV_against_the_top_on_the_structures_mesh": -0.47, "parting_Co1–N6_Å": 1.98, "forming_N6–H17_Å": 2.28, "bonded": "Co to 4 Co and 6 Si; N to 1 Si; H to 1 Co and 1 Si"}, "top": {"eV_against_the_top_on_the_structures_mesh": 0.0, "parting_Co1–N6_Å": 2.05, "forming_N6–H17_Å": 1.38, "bonded": "Co to 4 Co and 6 Si; N to 1 Si"}, "after": {"eV_against_the_top_on_the_structures_mesh": -0.69, "parting_Co1–N6_Å": 3.1, "forming_N6–H17_Å": 1.04, "bonded": "Co to 4 Co and 6 Si; N to 1 Si"}}, "at_the_top": {"bonds_to_the_slab_Å": {"Co1–Si(s)": [2.38, 2.42, 2.47, 2.48, 2.49, 2.51], "Co1–Co(s)": [2.62, 2.64, 2.68, 2.68], "N12–Si(s)": [1.89]}, "own_bonds_Å": {"Co1–N6": 2.05, "C2–N6": 1.46, "N6–C7": 1.34, "C7–C8": 1.5, "C7–N12": 1.33, "N12–C13": 1.46, "Co1–H17": 1.75}, "bader_charge_e": -0.39, "bader_charges_e": {"Co1": 0.03, "C2": 0.33, "N6": -1.09, "C7": 1.02, "C8": 0.02, "N12": -1.37, "C13": 0.32}, "work_function_eV": {"clean": 5.09, "with_it": 3.59}, "d_band_centre_of_the_bonded_atoms_when_clean_eV": -1.32, "largest_move_of_a_slab_atom_Å": 0.28, "wavenumbers_cm-1": "1088i 62 78 105 131 143 153 170 185 198 209 242 266 276 329 370 418 522 558 604 782 812 946 1002 1024 1035 1084 1096 1108 1138 1168 1351 1373 1378 1403 1413 1418 1429 1440 1453 1458 1520 2876 2925 2945 2950 2990 3001 3006 3029 3062", "structure_Å": "Co1 0.00 0.00 0.11; C2 -0.18 1.05 2.95; H3 -0.60 0.88 3.95; H4 -0.81 1.79 2.44; H5 0.83 1.48 3.04; N6 -0.16 -0.17 2.15; C7 0.06 -1.36 2.73; C8 0.53 -1.43 4.15; H9 -0.32 -1.51 4.85; H10 1.10 -0.53 4.42; H11 1.17 -2.31 4.30; N12 -0.14 -2.47 2.02; C13 -0.13 -3.76 2.71; H14 -0.73 -4.47 2.13; H15 0.89 -4.17 2.78; H16 -0.57 -3.68 3.72; H17 -1.24 -0.31 1.30; Co(s) -0.58 1.67 -1.85; Co(s) 0.60 -1.84 -1.74; Si(s) 1.34 0.37 -1.93; Si(s) -1.29 -0.53 -1.95; Co(s) 2.54 0.82 -0.04; Co(s) -2.44 -0.92 -0.02; Si(s) -2.02 1.31 -0.11; Si(s) -0.67 -2.42 0.20; Si(s) 0.75 2.26 -0.05; Si(s) 2.05 -1.39 -0.04"}}, "run_times": ["a search for a fragment's poses with the learned potential PET-MAD (106 atoms): 1,196 s on 16 vCPUs (AMD EPYC).", "a search for a step's saddles with the learned potential PET-MAD (107 atoms): 3,070 s on 16 vCPUs (AMD EPYC).", "rev-vdW-DF2 search for a saddle and its ends in our DFT code, with the learned potential PET-MAD choosing the steps (107 atoms): 682 s on 16 vCPUs (AMD EPYC).", "rev-vdW-DF2 relaxation of a slab in our DFT code (90 atoms): 25 s on 16 vCPUs (AMD EPYC).", "rev-vdW-DF2 single point on a slab in our DFT code, with a search for lower electronic states, 3 runs (90 to 107 atoms): 59 to 470 s each on 16 vCPUs (AMD EPYC, Intel Xeon).", "r²SCAN+rVV10 single point on a slab in our DFT code, with a search for lower electronic states, 2 runs (90 to 107 atoms): 132 to 508 s each on 16 vCPUs (AMD EPYC, Intel Xeon).", "optB88-vdW single point on a slab in our DFT code, with a search for lower electronic states, 2 runs (90 to 107 atoms): 139 to 154 s each on 16 vCPUs (Intel Xeon).", "RPBE single point on a slab in our DFT code, with a search for lower electronic states, 2 runs (90 to 107 atoms): 38 to 131 s each on 16 vCPUs (AMD EPYC, Intel Xeon).", "searches for saddles and their ends with a learned potential, and not DFT (107 atoms): 41 s on one shared H100.", "rev-vdW-DF2 force constants of an adsorbate by finite differences in our DFT code, 3 runs (107 atoms): 898 to 2,381 s each on 16 vCPUs (AMD EPYC, Intel Xeon)."]}